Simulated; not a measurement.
{"formula": "Mg2Zn3", "space_group": "Cmce", "property": "relaxed structure and formation energy", "method": {"name": "r²SCAN", "program": "dft", "known_error": "On alloys and other crystals with few anions or none in our tests, it missed measured formation enthalpies by 0.05 eV per atom and volumes by 1.5% on average. Its competing phases and elements may have used any of our builds. Put on one zero, their energies agreed within 0.13 meV per atom in nine of ten, but about one magnetic run in fifty ended in another state."}, "notes": ["A learned potential took the relaxation's first steps, and DFT finished it. No distortion of lower symmetry was looked for, except any that an order of spins or orbitals brings, so the crystal may be unstable against one.", "The hull is built from a list of measured and predicted phases of these elements, in the same method. Most of those were relaxed by a learned potential and then loosely by DFT, which in a few left the potential's cell as it was.", "The states at the Fermi level are averaged over about 0.1 eV.", "A label such as Zn1 counts that element's sites, in the structure's order.", "The formation energy is relative to hcp Mg and hcp Zn.", "Our list of phases has no other structure of this formula, so none was compared."], "values": {"formation_energy_eV_per_atom": -0.1, "energy_above_hull_meV_per_atom": 49, "cohesive_energy_eV_per_atom": 1.67, "band_gap_eV": 0.0, "states_at_fermi_level_per_eV_per_atom": 0.21, "unenhanced_sommerfeld_coefficient_mJ_per_K2_per_mol_of_atoms": 0.5, "density_g_per_cm3": 4.64, "volume_Å3_per_atom": 17.52, "magnetic_order": "none", "dimensions_of_bonding": 3, "is_polar": false, "nearest_neighbours_Å": {"Zn–Zn": 2.47, "Mg–Zn": 2.8}, "neighbours": {"Mg": "10 Zn at 2.80 to 3.32 Å and 5 Mg (1 at 3.11, 2 at 3.42 and 2 at 3.48 Å)", "Zn1": "4 Zn at 2.47 Å and 8 Mg (4 at 2.99, 2 at 3.29 and 2 at 3.32 Å) [distorted icosahedron]", "Zn2": "4 Zn (2 at 2.47 and 2 at 2.56 Å) and 6 Mg (2 at 2.80, 2 at 2.91 and 2 at 2.94 Å)"}, "lowest_mixture_of_other_formulas": [{"formula": "MgZn2", "space_group": "P6_3/mmc", "share_of_atoms": 0.9, "formation_energy_eV_per_atom": -0.165, "structure_is_from": "the Materials Project"}, {"formula": "Mg", "share_of_atoms": 0.1}], "energy_above_that_mixture_meV_per_atom": 49}, "structure": {"cell": {"a": 5.112, "b": 9.22, "c": 7.436}, "sites": [["Mg", "8f", 0, 0.1489, 0.4024], ["Zn", "4a", 0, 0, 0], ["Zn", "8e", 0.25, 0.39, 0.25]], "relaxed_in": "r²SCAN", "before_relaxation": {"source": "a calculated one from the Alexandria database", "space_group": "Cmce", "cell": {"a": 5.198, "b": 9.366, "c": 7.463}, "sites": [["Mg", "8f", 0, 0.1459, 0.3979], ["Zn", "4a", 0, 0, 0], ["Zn", "8e", 0.25, 0.3845, 0.25]]}}, "notes_on_the_results": {"notes": ["The relaxed crystal is itself among the listed phases, one from Alexandria.", "No lower state came from starting with parallel spins.", "Its electrons could fill whole bands, but these overlap the next by at least 1.23 eV."]}, "run_times": {"relaxation_and_ground_state": ["The learned potential PET-MAD, first guess at the structure, which DFT may not use (10 atoms): 15 s on 4 vCPUs (AMD EPYC).", "r²SCAN single point, 5 runs (10 atoms): from 9 s (192 k-points, light settings) to 18 s (600 k-points) on 4 vCPUs (AMD EPYC), summing to 70 s.", "r²SCAN relaxation, 2 runs (10 atoms): 9 s (240 k-points, 6 steps) and 12 s (600 k-points, 4 steps) on 16 vCPUs (AMD EPYC).", "r²SCAN single point with band energies (10 atoms, 320 k-points, bands at 233 k-points): 10 s on 16 vCPUs (AMD EPYC).", "Together these used 14 vCPU-minutes."]}}